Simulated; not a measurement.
{"formula": "Ba3(VO)2(PO4)4", "space_group": "P-1", "property": "point defect", "of": {"defect": "O vacancy", "site": ["O", "2i", 0.4717, 0.0162, 0.1895]}, "method": {"name": "r²SCAN supercell at one k-point, searched from several starting structures in PBEsol, corrected for its size, and set against HSE06's band edges", "program": "VASP 6.6.1, with our DFT code for the band edges and the permittivity, and pydefect 0.10.1 for the correction", "known_error": "Seven anion vacancies' levels were 0.6 eV from measured ones on average; formation energies were 0.5 eV off for Schottky and Frenkel pairs, nearly all in halides, and a like calculation of neutral oxygen vacancies was 0.8 eV off."}, "notes": ["In such a compound of V, HSE06's gap may be too wide as well as too narrow, and the levels' depths err with it. The edges' error also passes into the formation energies of charged states, and of those with a shallow or localised carrier.", "The remaining notes are on the crystal's structure and ground state.", "The gap in r²SCAN is typically 20 to 30% too narrow, by our tests."], "caution": "Some of these results are doubtful; see the notes after them.", "structure": {"cell": {"a": 4.747, "b": 8.826, "c": 9.494, "alpha": 89.07, "beta": 77.82, "gamma": 79.05}, "sites": [["Ba", "1a", 0, 0, 0], ["Ba", "2i", 0.421, 0.7863, 0.412], ["V", "2i", 0.2522, 0.5998, 0.7682], ["P", "2i", 0.1906, 0.6288, 0.1348], ["P", "2i", 0.2879, 0.1492, 0.2873], ["O", "2i", -0.0031, 0.7548, 0.2378], ["O", "2i", 0.0055, 0.2041, 0.2263], ["O", "2i", 0.0543, 0.4826, 0.1317], ["O", "2i", 0.2042, 0.1006, 0.4431], ["O", "2i", 0.2399, 0.5433, 0.6098], ["O", "2i", 0.2689, 0.6865, 0.9831], ["O", "2i", 0.4417, 0.2886, 0.2932], ["O", "2i", 0.4748, 0.575, 0.1959], ["O", "2i", 0.4717, 0.0162, 0.1895]], "relaxed_in": "r²SCAN", "starting_structure": "a guess, made by putting other elements into another crystal's structure, and relaxing or resizing it with learned potentials"}, "values": {"host_band_gap_eV": 3.22, "stable_charges": [2, 1, 0], "further_charges_may_be_stable": true, "transition_levels": [{"charges": "+2/+1", "above_valence_band_eV": 1.7, "below_conduction_band_eV": 1.51}, {"charges": "+1/0", "above_valence_band_eV": null, "below_conduction_band_eV": null}], "formation_energy_with_fermi_level_at_valence_band_top_eV": {"+2": -2.78, "+1": -1.08, "0": null}, "formation_energy_with_fermi_level_in_mid_gap_eV": 0.44, "growth_for_these_energies": {"chemical_potentials_from_elements_at_0_K_eV": {"O": -0.99}, "in_equilibrium_with": ["solid Ba₂P₂O₇ from the Materials Project", "solid BaVO₂(PO₄) from the Materials Project", "solid BaV(PO₄)₂ from OQMD"]}, "unpaired_electrons": {"+2": 0, "+1": 1}, "capture_of_a_carrier": {"charge_before": 1, "captures": "hole", "zero_phonon_line_eV": 1.7, "relaxation_energy_eV": 0.91, "mean_phonon_energy_meV": 87, "huang_rhys_factor": 10.5, "classical_barrier_to_nonradiative_capture_eV": 0.17, "emission_peak_if_radiative_eV": 0.79, "emission_width_at_300_K_eV": 0.68}}, "ground_state": {"method": "r²SCAN", "program": "our DFT code", "energy_above_hull_meV_per_atom": 0, "magnetic_order": "none"}, "notes_on_the_results": {"notes": ["Charges from +2 to 0 were calculated, in a supercell of 81 atoms whose images lie 10.8 Å apart. There, at one mean-value k-point, away from Γ, VASP relaxed eight defect structures with PBEsol, and then, with r²SCAN, the best at each charge that the defect held. A relaxation stops, often at its first step in the second functional, once it is predicted to gain under 4 meV more in the first or 8 meV in the second, and that gain is counted. One that runs out of steps may have up to 50 meV left. The size correction (after Kumagai and Oba) uses a static permittivity of 8.5 to 15.4 by axis. Of three sites it is on the one that is lowest at a charge of +2, by 0.20 and 1.62 eV in PBEsol. Its other charges were started only there, and on another site its levels may differ. Of the nine sites that O has, only three were calculated.", "Aligned by the mean electrostatic potential, HSE06's valence-band top lies 0.78 eV below r²SCAN's, and its conduction-band bottom 0.48 eV above r²SCAN's, whose gap is 1.95 eV with the supercell's settings. Unless it is said below, a deep level stays put while those edges move, so its depth changes by that edge's shift.", "The level (+1/0) isn't given: a further electron may well be held like the one before it, but this method can't show how deeply. It isn't known whether the defect can turn negative.", "At a charge of +2, its nearest P (at first 1.52 Å away) moves about 0.85 Å outwards. At a charge of +1, with one unpaired electron and 87% of the atoms' spin on one V, its nearest P (at first 1.52 Å away) moves about 0.9 Å outwards.", "By these energies the crystal can't form from O₂ at 1000 K and 1 bar (−1.10 eV for O), so the growth that needs the least of that gas is taken, whether or not it is the best.", "At a charge of +1 the defect can capture a hole from the valence-band top, which frees 1.70 eV. The atoms then move, by 2.3 amu^½ Å in mass-weighted distance, and give 0.91 eV to phonons, so the emission peaks at 0.79 eV. Of that relaxation, 0.34 eV is the correction for the cell's size, mostly for the ions' polarisation beyond it. The motion and its forces are only those within the cell. By the forces that set off that motion, the phonons' mean energy is 87 meV, and so the Huang–Rhys factor is 11. That makes the band 0.66 eV wide at half its height in the cold, and 0.68 eV at 300 K. The two states' parabolas cross 0.17 eV up, which is the classical barrier to capture without light. Any error in HSE06's gap passes into these energies. Stiff modes rule the phonons' mean energy, so the Huang–Rhys factor is a lower bound. The hole is taken from its band's edge, though by this method it first traps itself in this crystal, by 0.83 eV, which would lower the zero-phonon line by as much. In our tests in GaN, this method's emission peaks were 0.15 to 0.9 eV too low.", "These further numbers aren't settled. By r²SCAN's own states, at +2, +1 and 0, (+1/0) lies 1.44 eV inside the conduction band.", "These numbers aren't settled, and are only for information. With the Fermi level at the valence-band top, the formation energy came out at 1.94 eV or less at a charge of 0. A bound isn't a run's energy, but that of the next charge with a weakly bound carrier added.", "With the Fermi level less than 1.39 eV above the valence-band top its energy is below zero, so it would form until it had pushed the Fermi level back."]}, "run_times": {"this_property": ["Our DFT code, r²SCAN single point (27 atoms, 36 k-points): 8 s on 16 vCPUs (Intel Xeon).", "Our DFT code, HSE06 single point with band energies (27 atoms, 36 k-points, bands at 3 k-points): 7.8 min on 32 vCPUs (Intel Xeon).", "Our DFT code, r²SCAN single point with band energies (27 atoms, 63 k-points, bands at 4 k-points): 11 s on 16 vCPUs (Intel Xeon).", "Our DFT code, r²SCAN DFPT Γ-point phonons, permittivity and Born charges with their ground state (27 atoms, 48 k-points, further k-points of its own for the field's response): 2.3 min on 16 vCPUs (Intel Xeon).", "pydefect, finite-size charge corrections, 10 runs: 2 to 4 s each on 4 vCPUs (Intel Xeon), summing to 25 s.", "Its runs, timed or not, include those on the perfect crystal, and any on an element, but not those behind its hull of competing phases."]}}